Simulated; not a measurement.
{"formula": "Pd3Pt2Zn3", "space_group": "Immm", "property": "optical response and colour of a metal", "method": {"name": "r²SCAN", "program": "dft", "known_error": "In our tests on 21 metals, its reflectance near 633 nm missed the measured one by 4 percentage points in the median, but by 19 to 28 in copper, TiN and AuAl₂, and in an earlier test by 38 in VN."}, "notes": ["The spectrum is that of independent particles, without local fields or spin–orbit coupling. The free electrons' damping isn't calculated, but taken as 0.1 eV. The transitions between bands are smeared by 0.1 eV, and their lifetimes, which would smooth peaks and dips, are left out.", "A reflectance is a flat surface's at normal incidence, and the colour is that of its mirror reflection in daylight. They and ε are means over polarisations. The film is free-standing and has that mean ε, and the sunlight is AM1.5G. The sphere is far smaller than the wavelength, and a value for a range is a mean over photon energy. The dip is the lowest clear local minimum from 390 to 750 nm, and its place is only rough.", "The lowest plasmon is taken as the first energy at which ε₁ rises through zero with an ε₂ under 2, or under 5 if that zero is sharp."], "values": {"unscreened_plasma_energy_of_free_electrons_eV": 5.52, "least_unscreened_plasma_energy_over_polarisations_eV": 4.97, "polarisation_of_plasmon_and_onset": "along a", "lowest_plasmon_eV": null, "interband_onset_eV": null, "reflectance_percent": {"450 nm": 59, "550 nm": 63, "633 nm": 63, "650 nm": 62}, "permittivity_at_633_nm": {"ε1": -7.9, "ε2": 24}, "dip_in_reflectance": {"wavelength_nm": 700, "reflectance_percent": 60}, "interband_ε2": {"0.5 eV": 71, "0.75 eV": 46, "1 eV": 27, "1.25 eV": 22, "1.5 eV": 22, "2 eV": 22, "3 eV": 10, "5 eV": 6.0}, "plasmonic_quality_−ε1/ε2_at_633_nm": 0.34, "colour_CIELAB": {"L*": 83, "a*": -1, "b*": 4, "C*": 4}, "sunlight_absorbed_by_an_opaque_piece_percent": 34, "daylight_through_a_10_nm_film_percent": 23, "width_of_hyperbolic_range_eV": 0.0, "absorption_of_a_small_sphere_in_water_um2_per_um3": {"400 to 700 nm": 18, "700 to 1350 nm": 5.2}, "mean_interband_ε2_from_800_to_2500_nm": 35}, "structure": {"cell": {"a": 3.593, "b": 4.069, "c": 15.79}, "sites": [["Pd", "2a", 0, 0, 0], ["Pd", "4j", 0.5, 0, 0.3791], ["Pt", "4i", 0, 0, 0.2441], ["Zn", "2c", 0.5, 0.5, 0], ["Zn", "4j", 0.5, 0, 0.1266]], "relaxed_in": "r²SCAN", "starting_structure": "a calculated one from the Alexandria database"}, "ground_state": {"method": "r²SCAN", "program": "dft", "energy_above_hull_meV_per_atom": 57, "magnetic_order": "none"}, "notes_on_the_results": {"notes": ["The free electrons' plasma energy is 5.52 eV (6.5 along a, 5.0 along b and 5.0 along c). The plasmon is given for light polarised along a, where the crystal conducts best. That polarisation's ε₁ first rises through zero at 7.41 eV, but with an ε₂ of 3.7 that is too damped to count as a plasmon. With such a loss a zero counts only if its width is under a fifth of its energy, and this one's width is more than that energy. That polarisation has no plasmon up to 24 eV.", "For light polarised along a, the ε₂ of the transitions between bands is already over 1 at 0.3 eV, the lowest energy that is looked at, so no onset is given.", "At 633 nm, by axis, ε is −13 + 23i along a, −9.1 + 25i along b and −1.8 + 22i along c. Depending on the polarisation, it reflects 68% along a, 65% along b and 57% along c, a contrast of 11 points.", "The absorption of a small sphere of it in water has no strong, clear peak between 0.5 and 5 eV, but rises to 71 μm² per μm³ by 5 eV. The sphere's plasmon needs ε₁ near −3.5 and a small ε₂.", "From 6.72 eV to 7.41 eV, ε₁ is negative for one polarisation and positive for another, and that is the widest of several such stretches. But to count as hyperbolic it has to be larger in size than ε₂ in both, and no such range is 0.05 eV wide. Within that stretch it comes nearest at 6.97 eV, where ε is −0.27 + 3.9i along a, 0.30 + 4.3i along b and 0.28 + 4.3i along c."]}, "run_times": {"this_property": ["r²SCAN single point with independent-particle optics (8 atoms, 512 k-points, 127 bands, k·p interpolation between the k-points): 2.9 min on 4 vCPUs (AMD EPYC)."]}}